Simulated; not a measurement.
{"formula": "Ca8Sb5S", "space_group": "I-4", "property": "electric field gradients and quadrupole couplings", "method": {"name": "r²SCAN+rVV10", "program": "dft", "known_error": "In our tests on 74 crystals, 83 quadrupole couplings of various elements lay typically 10% from the measured ones, and within 25% four times in five, though small ones can be far off."}, "notes": ["The gradients are for atoms at rest. Vzz is the tensor's principal value of largest size. A coupling is the size of eQVzz/h, for the isotope's tabulated quadrupole moment Q (Stone, IAEA, INDC(NDS)-0833, 2021). A site's number counts its element's sites in the structure's order.", "Spin–orbit coupling is left out, which can move the gradients at and beside Sb. In our tests it moved some heavy elements' by next to nothing, and Bi's in Bi₂Se₃ by over half."], "caution": "Some of these results are doubtful; see the notes after them.", "values": {"sites": {"Ca1": {"Vzz_1e21_V_per_m2": 1.27, "asymmetry": 0.67, "isotope": "43Ca", "quadrupole_coupling_size_MHz": 1.25, "highest_NQR_line_MHz": 0.256}, "Ca2": {"Vzz_1e21_V_per_m2": 1.9, "asymmetry": 0.33, "isotope": "43Ca", "quadrupole_coupling_size_MHz": 1.87, "highest_NQR_line_MHz": 0.397}, "Sb1": {"Vzz_1e21_V_per_m2": 1.69, "asymmetry": 0.0, "Vzz_axis": "along c", "isotope": "121Sb", "quadrupole_coupling_size_MHz": 22.1, "highest_NQR_line_MHz": 6.64}, "Sb2": {"Vzz_1e21_V_per_m2": 8.16, "asymmetry": 0.53, "Vzz_axis": "at 82° to its shortest bond (to Ca)", "isotope": "121Sb", "quadrupole_coupling_size_MHz": 107, "highest_NQR_line_MHz": 30.6}, "S": {"Vzz_1e21_V_per_m2": 1.84, "asymmetry": 0.0, "isotope": "33S", "quadrupole_coupling_size_MHz": 3.08, "highest_NQR_line_MHz": 1.54}}}, "structure": {"cell": {"a": 9.254, "c": 9.437}, "sites": [["Ca", "8g", 0.0659, 0.1919, 0.2962], ["Ca", "8g", 0.0782, 0.3242, 0.9428], ["Sb", "2a", 0, 0, 0], ["Sb", "8g", 0.1266, 0.2516, 0.6205], ["S", "2c", 0, 0.5, 0.25]], "relaxed_in": "r²SCAN+rVV10", "starting_structure": "a guess, made by putting other elements into a known structure and scaling its cell"}, "ground_state": {"method": "r²SCAN+rVV10", "program": "dft", "energy_above_hull_meV_per_atom": 52, "magnetic_order": "none"}, "notes_on_the_results": {"notes": ["By Löwdin's projections, Sb1's p orbital along the axis of Vzz holds 1.39 electrons, and the two across it 1.38 each on average; Sb2's p orbital along the axis of Vzz holds 1.36 electrons, and the two across it 1.42 each on average. These counts move charge from anions to cations, so they compare only between sites with like neighbours, and to about 0.03 electron. In our tests an imbalance of under 0.2 electron followed the gradient poorly.", "At Ca1, Ca2 and S, a coarser mesh of k-points may change the gradient by up to a quarter, or by 0.04 × 10²¹ V/m² where it is small.", "The remaining notes are on the crystal's structure and ground state.", "The ground state's Fermi level lies about 0.5 eV below a gap of about 1.4 eV, with 1 hole between them for every 14 atoms."]}, "run_times": {"this_property": ["r²SCAN+rVV10 single point with electric field gradients, 2 runs (14 atoms): 16 s (6×6×6 k-mesh) and 24 s (500 k-points) on 16 vCPUs (AMD EPYC).", "r²SCAN+rVV10 single point (14 atoms, 6×6×6 k-mesh): 25 s on 16 vCPUs (AMD EPYC).", "Together these used 17 vCPU-minutes."]}}